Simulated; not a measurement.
{"step": "CH3NC(CH2)NCH2* → CH3NCCH2* + CH2N*", "face": "MnP-type RhSi(011)", "about": "Part of a network of reactions for the thermal atomic layer deposition of RhSi on itself. The slab was cut from the crystal at rev-vdW-DF2's lattice (a = 5.570, b = 3.107, c = 6.393 Å), and is 7.0 Å thick, with its lowest 50% of atoms held and Si outermost. In rev-vdW-DF2 it had the lowest surface energy of 38 endings of 9 low-index faces that aren't polar, each in its smallest cell, at chemical potentials midway between those of the film's equilibria with its two neighbouring solids. In rev-vdW-DF2's tests of this slab with Cl, CO and an adatom, a finer k-mesh than the energies' moved an energy of adsorption by up to 0.02 eV (1.2%), and more held layers by 0.05 eV (3.8%), where the percentages are of those energies' mean size. The film is taken to be this form of the crystal, though it may grow in another, or be amorphous.", "method": "Plane-wave PAW DFT in our DFT code. rev-vdW-DF2 made the structures and vibrations, from starts that learned potentials proposed, and r²SCAN+rVV10, optB88-vdW and RPBE are single points on those structures. optB88-vdW is close kin to rev-vdW-DF2, so their agreement shows little, and RPBE has no dispersion, so it binds large fragments too weakly. A star marks what is adsorbed. Each fragment is alone in its cell on a clean face, where a film that grows is crowded and rough. Energies are electronic, with no zero-point energy unless they say so. The slab is Rh48Si48, with its lowest 48 atoms held, in a cell of 1.58 nm² by 25 Å, with a dipole correction. Its k-mesh is 2×2 shifted for structures and 2×2 shifted for energies, which are extrapolated from a Gaussian smearing of 0.2 eV. Each energy had a search for lower electronic states. rev-vdW-DF2's also tested for a magnet, and the other methods have spin only where it found one. Wavenumbers are with the slab held still, so by the reduced mass the stretch of a bond to one of its atoms is too low, by up to about half where that atom is much the lighter. Reactants and products are each at their lowest found, and apart, from runs that aren't among those timed here. Atoms count as bonded within 1.22 times the sum of their covalent radii plus 0.1 Å, and hollows of different stacking aren't told apart.", "search": "The learned potential PET-MAD began 18 scans and 40 guesses with the bonds half made, and refined the lowest, which it also tried at 24 other places. Another learned potential climbed from 32 copies of the lowest tops. DFT tried 3 of the lowest paths, and a lower one may exist. Moves between sites and conformers are taken to be faster than the step. One calculator jumped between all these structures, which is the likely cause of any warning on its trajectory's energy.", "known_errors": ["Against 15 barriers of small molecules on Ru, Rh, Ir and NiAl, derived from measurements (three are those of functionals that match molecular beams, one of them RPBE), the mean absolute error was 0.41 eV (46% of the mean size) in rev-vdW-DF2, 0.50 (55%) in r²SCAN+rVV10, 0.35 (39%) in optB88-vdW and 0.16 (18%) in RPBE. On average rev-vdW-DF2 put the 7 from the gas 0.56 eV (77%) too low, the 5 splittings on the surface 0.29 eV (31%) too low and the 3 recombinations 0.28 eV (22%) too high. In rev-vdW-DF2, 29 differences between them of over 0.2 eV (0.87 on average) were 58% off, and 86% had the right sign. So rev-vdW-DF2 missed our pass mark (0.2 eV and 25%, with differences under 50% off and 85% right in sign). RPBE met it. Trends between faces are barely tested. No measured case had a halogen, a precursor or a large ligand, or was on Mo or a silicide.", "A random 162 steps were searched again on PET-MAD alone, about three times as hard and from another seed. In rev-vdW-DF2 its top was over 0.1 eV lower (about 14% of a typical barrier) in 24, and that much higher in 11. Only 10 of the lower ones were converged saddles that lead to the products, and those were at most 0.5 eV lower.", "As a test of the program alone, VASP made r²SCAN+rVV10 single points on the same structures for 1099 steps of smaller fragments without spin. Its barriers differed from our DFT code's by a mean 0.004 eV (0.6% of their mean size), and by at most 0.03."], "outcome": "The top is a saddle that was converged on DFT's forces, with a negative curvature along its mode. DFT relaxations from its two sides gave the structures before and after it. Those could stop at 0.05 eV/Å, so either may be a shelf and no true minimum.", "top_above_the_reactants_eV": {"rev-vdW-DF2": 0.84, "r²SCAN+rVV10": 0.96, "optB88-vdW": 0.79, "RPBE": 0.62, "range": "0.34 eV, 42% of their mean size (0.17 eV without RPBE)"}, "reaction_energy_eV": {"rev-vdW-DF2": 0.1, "r²SCAN+rVV10": 0.05, "optB88-vdW": 0.01, "RPBE": -0.46, "range": "0.56 eV, 361% of their mean size (0.09 eV without RPBE)", "signs": "differ, but only by RPBE's"}, "rates": {"about": "By transition-state theory, at kT/h over the highest in free energy of the top and the two sides, with no tunnelling, diffusion or count of equivalent paths. Where two fragments meet, a constant is per site, and is to be multiplied by both coverages. The adsorbate's atoms vibrate harmonically on a rigid slab, with imaginary modes and those under 50 cm⁻¹ raised to that, which understates the entropy of what is loosely bound.", "°C": [200, 300, 400], "forward": {"rev-vdW-DF2_zero_point_change_to_the_top_eV": -0.1, "rev-vdW-DF2_prefactor_over_the_top_at_300_°C_per_s": "9.1e+13", "log10_rate_constant_per_s": {"rev-vdW-DF2": [6.0, 7.5, 8.6], "r²SCAN+rVV10": [4.7, 6.4, 7.6], "optB88-vdW": [6.6, 8.0, 8.9], "RPBE": [8.4, 9.5, 10.2], "range": [3.7, 3.1, 2.6], "range_without_RPBE": [1.9, 1.6, 1.3]}}, "backward": {"rev-vdW-DF2_zero_point_change_to_the_top_eV": -0.01, "rev-vdW-DF2_prefactor_over_the_top_at_300_°C_per_s": "1.7e+12", "log10_rate_constant_per_s": {"rev-vdW-DF2": [4.4, 5.8, 6.8], "r²SCAN+rVV10": [2.7, 4.3, 5.5], "optB88-vdW": [4.0, 5.5, 6.5], "RPBE": [0.9, 2.9, 4.3], "range": [3.5, 2.9, 2.5], "range_without_RPBE": [1.7, 1.5, 1.3]}}}, "in_rev-vdW-DF2": {"apart": {"CH3NC(CH2)NCH2*": "C to 1 Rh (×2); N to 1 Si (×2)", "CH3NCCH2*": "C to 1 Si; C to 1 Rh and 2 Si; N to 1 Si", "CH2N*": "N to 1 Si"}, "along_the_path": {"before": {"eV_against_the_top_on_the_structures_mesh": -0.25, "parting_N4–C5_Å": 1.52, "bonded": "N to 1 Si (×2); C to 1 Rh (×2)"}, "top": {"eV_against_the_top_on_the_structures_mesh": 0.0, "parting_N4–C5_Å": 1.94, "bonded": "N to 1 Si (×2); C to 1 Rh (×2)"}, "after": {"eV_against_the_top_on_the_structures_mesh": -0.79, "parting_N4–C5_Å": 3.34, "bonded": "N to 1 Si (×2); C to 1 Rh (×2)"}}, "at_the_top": {"bonds_to_the_slab_Å": {"N4–Si(s)": [1.83], "C5–Rh(s)": [2.09], "C6–Rh(s)": [2.27], "N9–Si(s)": [1.77]}, "own_bonds_Å": {"C1–N4": 1.27, "C5–C6": 1.46, "C5–N9": 1.37, "N9–C10": 1.46}, "bader_charge_e": -1.24, "bader_charges_e": {"C1": 0.68, "N4": -1.35, "C5": 0.41, "C6": -0.11, "N9": -1.42, "C10": 0.34}, "work_function_eV": {"clean": 4.84, "with_it": 4.02}, "d_band_centre_of_the_bonded_atoms_when_clean_eV": -2.06, "largest_move_of_a_slab_atom_Å": 0.17, "wavenumbers_cm-1": "300i 60 74 132 150 167 244 255 271 341 364 380 465 497 512 680 701 868 961 983 1063 1085 1102 1131 1174 1294 1386 1401 1409 1429 1447 1593 2909 2941 2971 2973 3018 3028 3041", "structure_Å": "C1 0.00 0.00 2.93; H2 -0.18 1.05 3.20; H3 0.44 -0.66 3.70; N4 -0.27 -0.45 1.78; C5 -0.03 -2.29 1.21; C6 1.31 -2.74 1.53; H7 2.02 -1.93 1.70; H8 1.40 -3.54 2.28; N9 -1.16 -2.95 1.64; C10 -1.22 -3.70 2.88; H11 -0.90 -3.08 3.73; H12 -2.27 -4.01 3.05; H13 -0.60 -4.61 2.85; Si(s) -0.71 0.26 0.14; Rh(s) -0.11 -1.91 -0.84; Rh(s) 1.89 -3.79 -0.40; Si(s) -2.09 -3.07 0.13"}}, "run_times": ["a search for a fragment's poses with the learned potential PET-MAD (109 atoms): 1,051 s on 16 vCPUs (AMD EPYC).", "a search for a step's saddles with the learned potential PET-MAD (109 atoms): 1,103 s on 16 vCPUs (AMD EPYC).", "rev-vdW-DF2 search for a saddle and its ends in our DFT code, with the learned potential PET-MAD choosing the steps, 2 runs (109 atoms): 688 to 2,135 s each on 16 vCPUs (AMD EPYC, Intel Xeon).", "rev-vdW-DF2 relaxation of a slab in our DFT code (96 atoms): 34 s on 16 vCPUs (AMD EPYC).", "rev-vdW-DF2 single point on a slab in our DFT code, with a search for lower electronic states, 3 runs (96 to 109 atoms): 30 to 378 s each on 16 vCPUs (AMD EPYC).", "r²SCAN+rVV10 single point on a slab in our DFT code, with a search for lower electronic states, 2 runs (96 to 109 atoms): 138 to 183 s each on 16 vCPUs (AMD EPYC).", "optB88-vdW single point on a slab in our DFT code, with a search for lower electronic states, 2 runs (96 to 109 atoms): 26 to 42 s each on 16 vCPUs (AMD EPYC).", "RPBE single point on a slab in our DFT code, with a search for lower electronic states, 2 runs (96 to 109 atoms): 19 to 39 s each on 16 vCPUs (AMD EPYC).", "searches for saddles and their ends with a learned potential, and not DFT (109 atoms): 25 s on one shared H100.", "rev-vdW-DF2 force constants of an adsorbate by finite differences in our DFT code, 3 runs (109 atoms): 761 to 1,416 s each on 16 vCPUs (AMD EPYC, Intel Xeon)."]}